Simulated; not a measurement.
{"formula": "Bi2PtIrO8", "space_group": "P2/m", "property": "relaxed structure and formation energy", "method": {"name": "r²SCAN", "program": "dft", "known_error": "On oxides and halides in our tests, it missed measured formation enthalpies by 0.07 eV per atom and volumes by 1% on average. Its competing phases and elements may have used any of our builds. Put on one zero, their energies agreed within 0.13 meV per atom in nine of ten, but about one magnetic run in fifty ended in another state."}, "notes": ["The values with spin–orbit coupling rest on a further run, with no atom moved and the spins started along c. All the others leave it out. In our tests on four compounds of Pb, formation energies lay 0.12 eV per atom below measured enthalpies on average without the coupling, and 0.03 below with it.", "The hull is built from a list of measured and predicted phases of these elements, in the same method. Most of those were relaxed by a learned potential and then loosely by DFT, which in a few left the potential's cell as it was.", "In our tests the cohesive energies of 22 transition metals missed by 0.4 eV per atom on average, and a compound carries its elements' errors in proportion.", "Without spin–orbit coupling, which lowers free atoms of Tl, Pb, Bi and Po, the cohesive energy is too high.", "The states at the Fermi level are averaged over about 0.1 eV.", "A label such as O1 counts that element's sites, in the structure's order.", "Our list of phases has no other structure of this formula, so none was compared.", "Without a U, r²SCAN can turn an insulating oxide or halide with moments into a metal.", "The magnetic orders were compared without spin–orbit coupling, which is strong on Ir, and can change which is lowest.", "r²SCAN can give a metal moments that are too large, or that the real one lacks, and can choose the wrong order."], "structure": {"cell": {"a": 4.864, "b": 6.625, "c": 4.934, "beta": 90.96}, "sites": [["Bi", "2i", 0, 0.2484, 0], ["Pt", "1g", 0.5, 0, 0.5], ["Ir", "1h", 0.5, 0.5, 0.5], ["O", "2m", 0.226, 0, 0.1956], ["O", "2n", 0.2472, 0.5, 0.2047], ["O", "4o", 0.3125, 0.2533, 0.6527]], "relaxed_in": "r²SCAN", "before_relaxation": {"source": "a calculated one from the Alexandria database", "space_group": "P2/m", "cell": {"a": 4.907, "b": 6.675, "c": 5.017, "beta": 91.12}, "sites": [["Bi", "2i", 0, 0.2493, 0], ["Pt", "1g", 0.5, 0, 0.5], ["Ir", "1h", 0.5, 0.5, 0.5], ["O", "2m", 0.2395, 0, 0.1829], ["O", "2n", 0.2716, 0.5, 0.1886], ["O", "4o", 0.3002, 0.2541, 0.6375]]}}, "values": {"formation_energy_eV_per_atom": -0.866, "energy_above_hull_meV_per_atom": 124, "cohesive_energy_eV_per_atom": 4.21, "band_gap_eV": 0.0, "states_at_fermi_level_per_eV_per_atom": 0.17, "unenhanced_sommerfeld_coefficient_mJ_per_K2_per_mol_of_atoms": 0.39, "density_g_per_cm3": 9.75, "volume_Å3_per_atom": 13.25, "magnetic_order": "antiferromagnetic", "kind_of_order_is_decided_in_this_method": true, "net_moment_μB_per_formula_unit": 0.0, "formation_energy_with_spin_orbit_eV_per_atom": -0.801, "band_gap_with_spin_orbit_eV": 0.0, "states_at_fermi_level_with_spin_orbit_per_eV_per_atom": 0.19, "dimensions_of_bonding": 3, "is_polar": false, "nearest_neighbours_Å": {"Ir–O": 1.89, "Pt–O": 1.99, "Bi–O": 2.19}, "neighbours": {"Bi": "6 O (2 at 2.19, 2 at 2.28 and 2 at 2.31 Å) [BiO₆ octahedron, angles 83 to 96°]", "Pt": "6 O (2 at 1.99 and 4 at 2.06 Å) [PtO₆ octahedron, angles 71 to 109°]", "Ir": "6 O (2 at 1.89 and 4 at 2.02 Å) [IrO₆ octahedron, angles 72 to 108°]", "O1": "1 Pt at 1.99 Å and 2 Bi at 2.19 Å", "O2": "1 Ir at 1.89 Å and 2 Bi at 2.28 Å", "O3": "1 Ir at 2.02 Å, 1 Pt at 2.06 Å (Ir–O–Pt 108°) and 1 Bi at 2.31 Å"}, "shortest_distances_of_other_pairs_Å": {"Bi–Bi": 3.29, "Pt–Ir": 3.31, "Bi–Pt": 3.81, "Bi–Ir": 3.82}, "lowest_mixture_of_other_formulas": [{"formula": "Bi3Ir3O11", "space_group": "Pn-3", "share_of_atoms": 0.472, "formation_energy_eV_per_atom": -1.102, "structure_is_from": "the Materials Project"}, {"formula": "Bi3Pt3O11", "space_group": "Pn-3", "share_of_atoms": 0.472, "formation_energy_eV_per_atom": -0.992, "structure_is_from": "the Materials Project"}, {"formula": "O2", "space_group": "C2/m", "share_of_atoms": 0.056, "formation_energy_eV_per_atom": -0.028, "structure_is_from": "the Materials Project"}], "energy_above_that_mixture_meV_per_atom": 124}, "notes_on_the_results": {"notes": ["DFT reaches this structure both by itself and after a learned potential has taken the relaxation's first steps. No distortion of lower symmetry was looked for, except any that an order of spins or orbitals brings, so the crystal may be unstable against one.", "Through its 6 O, Bi shares edges with 2 Bi, and corners with 4 Pt and 4 Ir. Through its 6 O, Pt shares edges with 2 Ir, and corners with 8 Bi. Through its 6 O, Ir shares edges with 2 Pt, and corners with 8 Bi.", "The formation energy is relative to rhombohedral Bi, fcc Pt, fcc Ir and O₂ molecules."]}, "run_times": {"relaxation_and_ground_state": ["The learned potential PET-MAD, first guess at the structure, which DFT may not use (12 atoms): 12 s on 4 vCPUs (Intel Xeon).", "r²SCAN single point, 3 runs (12 atoms): from 13 s (60 k-points, spin-polarised) to 18 s (180 k-points, light settings) on 4 vCPUs (Intel Xeon), summing to 44 s.", "r²SCAN single point, 13 runs (spin-polarised, light settings): from 6 s (12 atoms, 180 k-points) to 18 s (24 atoms, 96 k-points) on 16 vCPUs, summing to 2.1 min.", "r²SCAN relaxation, 5 runs (spin-polarised): from 12 s (12 atoms, 96 k-points, 5 steps) to 55 s (24 atoms, 288 k-points, 4 steps) on 16 vCPUs, summing to 2.3 min.", "r²SCAN single point with band energies (24 atoms, 288 k-points, bands at 230 k-points, spin-polarised): 52 s on 16 vCPUs (AMD EPYC).", "r²SCAN single point with density of states (24 atoms, 75 k-points, 600-point k-mesh for the density of states, spin-polarised): 44 s on 16 vCPUs (Intel Xeon).", "r²SCAN+SOC single point with density of states (24 atoms, 75 k-points, 600-point k-mesh for the density of states): 1.9 min on 16 vCPUs (AMD EPYC).", "Together these used 2.2 vCPU-hours."]}}